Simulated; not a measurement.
{"formula": "K2Ca2(SO4)3", "space_group": "P2_13", "property": "relaxed structure and formation energy", "method": {"name": "r²SCAN", "program": "dft", "known_error": "On oxides and halides in our tests, it missed measured formation enthalpies by 0.07 eV per atom and volumes by 1% on average. Its competing phases and elements may have used any of our builds. Put on one zero, their energies agreed within 0.13 meV per atom in nine of ten, but about one magnetic run in fifty ended in another state."}, "notes": ["The hull is built from a list of measured and predicted phases of these elements, in the same method. Most of those were relaxed by a learned potential and then loosely by DFT, which in a few left the potential's cell as it was.", "A label such as K1 counts that element's sites, in the structure's order.", "The formation energy is relative to bcc K, fcc Ca, orthorhombic S₈ and O₂ molecules.", "A real form can lie above another if it is made at high pressure or temperature. DFT can also misrank two forms, as r²SCAN puts rutile above anatase, and hcp Co above bcc.", "The gap in r²SCAN is typically 20 to 30% too narrow, by our tests."], "values": {"formation_energy_eV_per_atom": -2.248, "energy_above_hull_meV_per_atom": 16, "cohesive_energy_eV_per_atom": 4.82, "band_gap_eV": 6.11, "gap_is_direct": true, "least_direct_gap_eV": 6.11, "density_g_per_cm3": 2.58, "volume_Å3_per_atom": 15.15, "magnetic_order": "none", "dimensions_of_bonding": 3, "is_polar": false, "nearest_neighbours_Å": {"S–O": 1.48, "Ca–O": 2.29, "K–O": 2.81}, "neighbours": {"K1": "12 O (6 at 2.81 to 2.95 and 6 at 3.46 to 3.56 Å) [3 more O at 3.86 Å]", "K2": "9 O (3 at 2.86, 3 at 2.95 and 3 at 3.23 Å) [3 more O at 3.54 Å]", "Ca1 and Ca2": "6 O at 2.29 to 2.37 Å [CaO₆ octahedron, angles 82 to 105°]", "S": "4 O at 1.48 Å", "O1 and O4": "1 S at 1.48 Å, 1 Ca at 2.36 to 2.37 Å and 1 K at 2.81 to 2.86 Å", "O2": "1 S at 1.48 Å, 1 Ca at 2.29 Å and 2 K at 2.95 and 3.46 Å", "O3": "1 S at 1.48 Å, 1 Ca at 2.29 Å and 2 K at 2.95 and 3.23 Å"}, "shortest_distances_of_other_pairs_Å": {"K–S": 3.43}, "lowest_mixture_of_other_formulas": [{"formula": "CaSO4", "space_group": "Cmcm", "share_of_atoms": 0.632, "formation_energy_eV_per_atom": -2.392, "structure_is_from": "the Materials Project"}, {"formula": "K2SO4", "space_group": "Pnma", "share_of_atoms": 0.368, "formation_energy_eV_per_atom": -2.047, "structure_is_from": "the Materials Project"}], "energy_above_that_mixture_meV_per_atom": 16}, "measured": ["Measured at 533 K: a = 10.429 Å (Speer and Salje, Physics and Chemistry of Minerals, 1986; COD 9005788). That crystal was hot, and may have another form when cold. The relaxed one has no thermal expansion. The relaxed volume is 1.5% larger. In the measured cell, the relaxed fractional coordinates put every atom within 0.19 Å of its measured place.", "Measured: density 2.615 g/cm³ (calcium langbeinite, cubic, high-temperature phase, above 184 C, X-ray)."], "structure": {"cell": {"a": 10.48}, "sites": [["K", "4a", 0.0515, 0.0515, 0.0515], ["K", "4a", 0.8115, 0.8115, 0.8115], ["Ca", "4a", 0.3274, 0.3274, 0.3274], ["Ca", "4a", 0.5866, 0.5866, 0.5866], ["S", "12b", 0.0069, 0.2298, 0.374], ["O", "12b", 0.0156, 0.1028, 0.3125], ["O", "12b", 0.0215, 0.0873, 0.7248], ["O", "12b", 0.0373, 0.8259, 0.219], ["O", "12b", 0.0752, 0.8668, 0.7675]], "relaxed_in": "r²SCAN", "before_relaxation": {"source": "a measured one from the Crystallography Open Database", "space_group": "P2_13", "cell": {"a": 10.429}, "sites": [["K", "4a", 0.052, 0.052, 0.052], ["K", "4a", 0.8158, 0.8158, 0.8158], ["Ca", "4a", 0.3301, 0.3301, 0.3301], ["Ca", "4a", 0.5885, 0.5885, 0.5885], ["S", "12b", 0.0095, 0.2281, 0.3746], ["O", "12b", 0.0088, 0.1008, 0.3224], ["O", "12b", 0.0156, 0.0727, 0.7334], ["O", "12b", 0.0416, 0.8159, 0.2195], ["O", "12b", 0.0844, 0.8648, 0.7652]]}}, "notes_on_the_results": {"notes": ["DFT reaches this structure both by itself and after a learned potential has taken the relaxation's first steps. No distortion of lower symmetry was looked for, except any that an order of spins or orbitals brings, so the crystal may be unstable against one.", "Through its 6 O, each Ca shares corners with 6 S. Through its 4 O, S shares corners with 4 Ca. That count leaves out K.", "Another structure of this formula, one from the Materials Project in space group P2_12_12_1, lies 10 meV per atom below the crystal. That structure has a formation energy of −2.258 eV per atom and 14.4 Å³ per atom, and is listed with 76 atoms in its primitive cell. On its own mesh of k-points, that structure's gap is 6.5 eV in r²SCAN. The Materials Project or the COD lists a sample in that space group.", "The relaxed crystal is itself among the listed phases, one from the Materials Project, and the Materials Project or the COD lists a sample in its space group.", "No moments survive from a start with parallel spins.", "The band gap is direct, at Γ."]}, "run_times": {"relaxation_and_ground_state": ["The learned potential PET-MAD, first guess at the structure, which DFT may not use (76 atoms): 22 s on 4 vCPUs (AMD EPYC).", "r²SCAN single point, 3 runs (76 atoms): from 18 s (32 k-points) to 35 s (3×3×3 k-mesh, spin-polarised) on 16 vCPUs (AMD EPYC), summing to 83 s.", "r²SCAN relaxation, 2 runs (76 atoms): 19 s (3×3×3 k-mesh, 5 steps) and 26 s (2×2×2 k-mesh, 6 steps) on 16 vCPUs (AMD EPYC).", "r²SCAN single point with band energies, 2 runs (76 atoms, 3×3×3 k-mesh): 19 s (bands at 2 k-points) and 49 s (bands at 18 k-points) on 16 vCPUs (AMD EPYC).", "Together these used 54 vCPU-minutes."]}}